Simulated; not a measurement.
{"formula": "W4Cr3", "space_group": "P6/mmm", "property": "relaxed structure and formation energy", "method": {"name": "r²SCAN", "program": "dft", "known_error": "On alloys and other crystals with few anions or none in our tests, it missed measured formation enthalpies by 0.05 eV per atom and volumes by 1.5% on average. Its competing phases and elements may have used any of our builds. Put on one zero, their energies agreed within 0.13 meV per atom in nine of ten, but about one magnetic run in fifty ended in another state."}, "notes": ["A learned potential took the relaxation's first steps, and DFT finished it. No distortion of lower symmetry was looked for, except any that an order of spins or orbitals brings, so the crystal may be unstable against one.", "The values with spin–orbit coupling rest on a further run, with no atom moved. All the others leave it out.", "The hull is built from a list of measured and predicted phases of these elements, in the same method. Most of those were relaxed by a learned potential and then loosely by DFT, which in a few left the potential's cell as it was.", "In our tests the cohesive energies of 22 transition metals missed by 0.4 eV per atom on average, and a compound carries its elements' errors in proportion.", "The states at the Fermi level are averaged over about 0.1 eV.", "A label such as W1 counts that element's sites, in the structure's order.", "The formation energy is relative to bcc W and antiferromagnetic bcc Cr.", "Our list of phases has no other structure of this formula, so none was compared.", "r²SCAN puts the magnetic metals Cr, Fe and Co too low in energy beside many of their compounds, so one that has been made can seem unstable, most of all where that element is among its competing phases. In our tests, the formation energies of CoSb, Co₂P, Zr₂Co, HfCo₂, FeGe, FeSi and Cr₃Si lay about 0.1 to 0.2 eV per atom above measured ones, but those of Pt's alloys with Cr or Fe (CrPt₃, FePt, FePt₃ and Fe₃Pt) lay about as far below."], "caution": "Some of these results are doubtful; see the notes after them.", "structure": {"cell": {"a": 4.79, "c": 4.962}, "sites": [["W", "2c", "1/3", "2/3", 0], ["W", "2e", 0, 0, 0.2482], ["Cr", "3g", 0.5, 0, 0.5]], "relaxed_in": "r²SCAN", "before_relaxation": {"source": "a calculated one from the Alexandria database", "space_group": "P6/mmm", "cell": {"a": 4.82, "c": 5}, "sites": [["W", "2c", "1/3", "2/3", 0], ["W", "2e", 0, 0, 0.2485], ["Cr", "3g", 0.5, 0, 0.5]]}}, "values": {"formation_energy_eV_per_atom": 0.214, "energy_above_hull_meV_per_atom": 214, "cohesive_energy_eV_per_atom": 5.83, "band_gap_eV": 0.0, "states_at_fermi_level_per_eV_per_atom": 1.08, "unenhanced_sommerfeld_coefficient_mJ_per_K2_per_mol_of_atoms": 2.54, "density_g_per_cm3": 15.01, "volume_Å3_per_atom": 14.08, "magnetic_order": "none", "formation_energy_with_spin_orbit_eV_per_atom": 0.21, "band_gap_with_spin_orbit_eV": 0.0, "states_at_fermi_level_with_spin_orbit_per_eV_per_atom": 0.65, "dimensions_of_bonding": 3, "is_polar": false, "nearest_neighbours_Å": {"Cr–Cr": 2.39, "W–W": 2.46}, "neighbours": {"W1": "9 W (3 at 2.77 and 6 at 3.03 Å) and 6 Cr at 2.84 Å", "W2": "8 W (1 at 2.46, 1 at 2.50 and 6 at 3.03 Å) and 6 Cr at 2.70 Å", "Cr": "4 Cr at 2.39 Å and 8 W (4 at 2.70 and 4 at 2.84 Å) [icosahedron]"}, "lowest_mixture_of_other_formulas": [{"formula": "W", "share_of_atoms": 0.571}, {"formula": "Cr", "share_of_atoms": 0.429}], "energy_above_that_mixture_meV_per_atom": 214}, "notes_on_the_results": {"notes": ["No lower state came from starting with parallel or opposed spins.", "Spin–orbit coupling's change in the states at the Fermi level is so large that it may come from a sharp peak in the density of states, and is then unreliable."]}, "run_times": {"relaxation_and_ground_state": ["The learned potential PET-OMat, first guess at the structure, which DFT may not use (7 atoms): 11 s on 4 vCPUs (AMD EPYC).", "r²SCAN single point, 20 runs: from 4 s (7 atoms, 8×8×8 k-mesh, light settings) to 72 s (14 atoms, 196 k-points, spin-polarised, light settings) on 4 vCPUs, summing to 11 min.", "r²SCAN single point (14 atoms, 256 k-points, spin-polarised, light settings): 26 s on 16 vCPUs (Intel Xeon 6975P-C).", "r²SCAN relaxation, 5 runs: from 7 s (7 atoms, 8×8×8 k-mesh, 5 steps) to 2.9 min (14 atoms, 256 k-points, spin-polarised, 7 steps) on 4 vCPUs, summing to 7.5 min.", "r²SCAN single point with band energies (7 atoms, 8×8×8 k-mesh, bands at 186 k-points): 35 s on 4 vCPUs (Intel Xeon).", "r²SCAN single point with density of states (7 atoms, 6×6×6 k-mesh, 12×12×12 k-mesh for the density of states): 18 s on 4 vCPUs (Intel Xeon Platinum 8223CL).", "r²SCAN+SOC single point with density of states (7 atoms, 6×6×6 k-mesh, 12×12×12 k-mesh for the density of states): 62 s on 4 vCPUs (Intel Xeon Platinum 8175M).", "Together these used 88 vCPU-minutes."]}}